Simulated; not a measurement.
{"formula": "Ca2MnSb2", "space_group": "Cmc2_1", "property": "band gap and magnetic moments under pressure", "method": {"name": "r²SCAN+rVV10, from cells of slightly less and more volume with the shape and atoms relaxed, at 0 K", "program": "dft", "known_error": "In our tests of r²SCAN on nine mostly stiff crystals without moments, the gap's dE/d ln V was on average 1.0 eV from the measured one and its dE/dP 7 meV per GPa, though a soft crystal's error per GPa can be many times that, and those tests say nothing of a magnet's slopes."}, "notes": ["The slopes leave out spin–orbit coupling, which can change them.", "The remaining notes are on the crystal's structure and ground state.", "Without a U, the gap in r²SCAN+rVV10 of a compound with moments on an open d shell can be several times too narrow.", "With spin–orbit coupling a gap in r²SCAN+rVV10 is usually too narrow, so it needn't be nearer the real one than the gap without.", "r²SCAN+rVV10 can choose the wrong magnetic order, or give one to a crystal that really has none."], "caution": "The crystal's structure or ground state is in some doubt; see the notes after the results.", "values": {"gap_slope_with_pressure_meV_per_GPa": -131, "gap_slope_with_log_volume_eV": 4.68, "least_direct_gap_slope_with_log_volume_eV": 3.91, "log_moment_slope_with_log_volume": 0.14, "hydrostatic_bulk_modulus_GPa": 35.6}, "structure": {"cell": {"a": 4.572, "b": 16.886, "c": 7.425}, "sites": [["Ca", "4a", 0, 0.0237, 0], ["Ca", "4a", 0, 0.2026, 0.3206], ["Mn", "4a", 0, 0.4063, 0.1561], ["Sb", "4a", 0, 0.1707, 0.7494], ["Sb", "4a", 0, 0.434, 0.7833]], "relaxed_in": "r²SCAN+rVV10", "starting_structure": "a calculated one from the Alexandria database"}, "ground_state": {"method": "r²SCAN+rVV10", "program": "dft", "energy_above_hull_meV_per_atom": 13, "band_gap_eV": 0.82, "band_gap_with_spin_orbit_eV": 0.71, "magnetic_order": "antiferromagnetic"}, "notes_on_the_results": {"notes": ["With 2% less and more volume (steps of 0.02 in ln V), and the shape and atoms relaxed, in the same magnetic order, the pressure changes by +0.72 and −0.70 GPa, which is a bulk modulus of 35.6 GPa. Each 1% of volume changes a by 0.06%, b by 0.19% and c by 0.75%.", "The r²SCAN+rVV10 gap changes by −97 meV when squeezed and by +90 meV when stretched, so dE/d ln V is 4.68 eV and dE/dP is −131.3 meV per GPa.", "The least direct gap changes by −78 meV when squeezed and by +78 meV when stretched, so its dE/d ln V is 3.91 eV and its dE/dP is −109.7 meV per GPa.", "The integral of the spin density's size, which is 0.96 μB per atom, changes by −0.27% when squeezed and by +0.27% when stretched, so d ln m/d ln V is 0.14.", "The remaining notes are on the crystal's structure and ground state.", "The crystal lies 13 meV per atom above another structure of this formula, one from our own calculations in space group Ibam."]}, "run_times": {"this_property": ["r²SCAN+rVV10 relaxation in a fixed cell, 9 runs (20 atoms, 72 k-points, spin-polarised): from 33 s (3 steps) to 1.9 min (1 step) on 16 vCPUs, summing to 9.2 min.", "r²SCAN+rVV10 single point with band energies, 3 runs (20 atoms, 72 k-points, bands at 47 k-points, spin-polarised): 42 s to 3.0 min each on 16 vCPUs, summing to 4.6 min.", "Together these used 3.7 vCPU-hours."]}}